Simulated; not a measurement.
{"formula": "BaLaMnN4", "space_group": "P2_1/m", "property": "spin–orbit splittings at the band edges", "method": {"name": "r²SCAN with spin–orbit coupling", "program": "dft", "known_error": "In our tests on 11 semiconductors with no atom heavier than tellurium, r²SCAN's split-off energies were typically 5% under the measured ones (in Carrier and Wei, arXiv:cond-mat/0403409), while its gaps are usually too narrow, and its spin splittings have had only one test against measurement (Sakano et al., arXiv:1205.3005)."}, "notes": ["The bands, and so the gap, were made self-consistent with spin–orbit coupling, with no atom moved.", "The crystal has an inversion, which with time reversal keeps every level twofold, so no band's spins are split.", "Coordinates of k are in the reciprocal axes of the conventional cell.", "The remaining notes are on the crystal's structure and ground state.", "The gap in r²SCAN is typically 20 to 30% too narrow, by our tests."], "values": {"r²SCAN_gap_without_the_coupling_eV": 1.34, "r²SCAN_gap_with_the_coupling_eV": 1.34, "valence_top_at": "near k = (0.25, 0.33, −0.21)", "conduction_bottom_at": "Γ", "valence_spin_splitting_meV": 0, "valence_spin_splitting_coefficient_α_eV_Å": 0, "conduction_spin_splitting_meV": 0, "conduction_spin_splitting_coefficient_α_eV_Å": 0}, "structure": {"cell": {"a": 5.916, "b": 5.553, "c": 7.51, "beta": 106.76}, "sites": [["Ba", "2e", 0.2199, 0.25, 0.4321], ["La", "2e", 0.2641, 0.25, 0.9512], ["Mn", "2e", 0.7188, 0.25, 0.8118], ["N", "2e", 0.8818, 0.25, 0.0351], ["N", "2e", 0.9044, 0.25, 0.6779], ["N", "4f", 0.4576, 0.5085, 0.2276]], "relaxed_in": "r²SCAN", "starting_structure": "a calculated one from the Alexandria database"}, "ground_state": {"method": "r²SCAN", "program": "dft", "energy_above_hull_meV_per_atom": 36, "magnetic_order": "none"}, "notes_on_the_results": {"notes": ["Without the coupling, neither edge is a threefold level that lies clear of the other bands, so no split-off energy is given."]}, "run_times": {"this_property": ["r²SCAN+SOC single point with band energies (14 atoms, 36 k-points, with a search for the band edges over many further k-points): 17 s on 16 vCPUs (AMD EPYC)."]}}